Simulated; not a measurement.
{"property": "adsorption energy", "adsorbate": "SiMe3(NMe2)", "adsorbate_name": "(dimethylamino)trimethylsilane", "adsorbate_formula": "C5H15NSi", "surface": "θ-TaN(0001), with a full layer of NH in the places of the next N", "series": ["Adsorption of trimethylsilyl compounds, Me3SiX, on θ-TaN(0001), with a full layer of NH in the places of the next N, changing the group X", "Adsorption of SiMe3(NMe2) on NHx-ended nitrides, changing the nitride"], "definition": "The energy of the slab with one adsorbate, less those of the relaxed clean slab and the free adsorbate, so that a negative one means binding. It has no zero-point, thermal or spin–orbit term.", "method": "Plane-wave PAW DFT, with a dipole correction and Gaussian smearing of 0.2 eV, extrapolated to none. r²SCAN+rVV10 relaxed the slabs at a cutoff of 570 eV with a shifted 2×2 mesh, and their energies are single points with a shifted 3×3 mesh. rev-vdW-DF2 and vdW-DF2 each relaxed the lowest structure and its references again, with no search of its own (so a looser form may be lower in it) and with the slab scaled to its own lattice, at 510 eV (570 for vdW-DF2). The free adsorbate is in a box, at Γ with 0.01 eV of smearing, relaxed from a conformer that the learned potential OrbMol chose. The DFT code's cutoffs are the middle of a smooth edge, and its single points have its search for lower electronic states. The slab's runs have no spin.", "slab": "The slab was cut from the bulk crystal, with 7 atomic layers, and Ta outermost on both sides. The lowest 3 are held at the bulk's places. Its cell has 48 Ta, 48 N and 12 H, and one adsorbate on one side, which is 1.12 per nm².", "search": "The learned potential PET-MAD with D3 and another learned potential proposed poses from 240 starts and 48 further moves. DFT took a few steps in 10 trials, and went on to relax 4. The search was for the whole molecule, and didn't look for its reactions, whose products may lie much lower. Starts were put in contact, so a barrier may lie between the gas and a structure here.", "known_errors": "This sort of face wasn't checked against measurements. On others r²SCAN+rVV10 mostly bound small adsorbates too strongly, with mean errors of 23% for atoms, radicals and CO on bare metals, 31% for other molecules there and 41% on bare conducting compounds. Against the RPA on its own structures, on Cu, Ru, Mo and TiN, r²SCAN+rVV10 bound molecules more strongly by 0.42 eV on average (44%, in 38 cases), and atoms and radicals by 0.45 eV (12%, in 17). rev-vdW-DF2 did so by 21% and 13%. In 70 random cases, two searches that were at least as thorough as this one differed by over 0.05 eV in five (by up to 1.2 eV, or about 50%), and in a sixth only one of them found a minimum with the molecule whole. So a lower structure is missed in a few per cent or more. In 25 cases, 1.3 to 2 times the area moved the energy by 0.02 eV on average (1%), and 0.19 at most. On ten metallic faces two more held layers moved CO's and O's energies by 0.06 eV on average (2%), and by 0.13 at most.", "notes": ["θ-TaN has the structure of WC, and isn't the usual hexagonal phase, ε. Barrier films are mostly cubic or amorphous. The full, ordered layer is an idealised ending."], "adsorption_energy_eV": {"r²SCAN+rVV10": -0.67, "rev-vdW-DF2": -0.58, "vdW-DF2": -0.61}, "agreement": "The 3 functionals agree on the sign. They span 0.09 eV, or 13% of r²SCAN+rVV10's value.", "log10_of_the_desorption_rate_per_s": {"about": "Only an estimate, which takes the binding energy for the barrier. Its prefactor of 1e16 per second is assumed, and could be off by two or three powers of ten. Each 0.1 eV of error in the energy is about another, and r²SCAN+rVV10 mostly binds too strongly, so the true rate is probably higher, and may lie outside the range. A reaction may come first.", "150 °C": {"r²SCAN+rVV10": 8, "range_over_the_functionals": [8, 9]}, "300 °C": {"r²SCAN+rVV10": 10, "range_over_the_functionals": [10, 11]}}, "in_r²SCAN+rVV10": {"geometry": {"about": "A bond here is a distance within 0.4 Å of the sum of two covalent radii, or 0.3 Å with H.", "binding": "No atom of it is within bonding distance of the surface. It accepts 1 hydrogen bond.", "hydrogen_bonds_ang": [{"surface N–H···N": 2.23}], "height_of_its_lowest_N_over_the_outermost_N_ang": 3.22, "largest_move_in_the_slab_but_for_H_ang": {"Ta": 0.01}, "shortest_distance_to_its_periodic_images_ang": 4.5}, "parts_of_the_energy_eV": {"straining_the_slab": 0.02, "straining_the_adsorbate": 0.01, "between_its_periodic_images_without_the_slab": -0.01, "joining_the_two_in_those_shapes": -0.69}, "rVV10's_term_within_the_whole_eV": -0.5, "bader_charges_e": {"net_on_the_adsorbate's_atoms": 0.0, "at_its_closest_bonds_before_and_after": {"surface H (which had bonds to 1 N)": [0.35, 0.4], "adsorbate N (which had bonds to 2 C and 1 Si)": [-1.51, -1.5]}}, "dipole_of_the_free_adsorbate_debye": 0.21, "work_function_clean_and_covered_eV": [2.97, 2.84], "other_relaxed_structures": [{"binding": "No atom of it is within bonding distance of the surface, and it has no ordinary hydrogen bond.", "energy_from_the_same_zero_eV": -0.66}], "structure": {"about": "In Å, from the slab's nearest atom, with z along the outward normal.", "cell_ang": [[10.15, 0.0, 0.0], [-5.075, 8.79, 0.0], [0.0, 0.0, 32.0]], "adsorbate": ["Si -0.81 -0.49 2.93", "C 0.74 -1.36 2.36", "H 0.78 -1.46 1.27", "H 1.62 -0.79 2.68", "H 0.84 -2.36 2.80", "C -0.80 1.30 2.37", "H 0.14 1.77 2.68", "H -1.61 1.88 2.82", "H -0.87 1.39 1.29", "C -0.87 -0.53 4.80", "H -1.77 -0.03 5.19", "H 0.00 -0.04 5.24", "H -0.88 -1.56 5.18", "C -2.30 -2.73 2.33", "N -2.19 -1.28 2.22", "C -3.50 -0.65 2.33", "H -1.34 -3.20 2.15", "H -3.00 -3.10 1.57", "H -2.67 -3.06 3.31", "H -3.42 0.42 2.15", "H -3.97 -0.81 3.32", "H -4.17 -1.07 1.58"], "nearest_atoms_of_the_slab": ["H 0.00 0.00 0.00", "H -2.51 -4.42 0.01", "H -0.02 -2.95 0.00", "H -2.57 1.47 0.01", "H -5.08 0.04 0.00", "H 2.58 -1.46 0.01", "H 0.02 2.96 0.01", "H -2.43 -1.40 0.00", "H -5.08 -2.93 0.01", "N 0.01 -2.93 -1.01", "N 0.01 0.00 -1.01", "N -2.54 1.47 -1.00", "N 2.55 -1.46 -1.00", "N 0.01 2.94 -1.00", "N -2.53 -4.40 -1.01", "N -5.07 0.01 -1.01", "N -2.52 -1.46 -1.01", "N -5.07 -2.93 -1.00", "Ta -0.84 1.47 -2.23", "H 2.55 1.47 0.01", "H 2.55 -4.39 0.01", "H 0.01 -5.85 0.01", "Ta -3.38 -2.93 -2.23", "Ta -0.84 -1.47 -2.24"]}}, "as_the_other_functionals_relaxed_it": {"rev-vdW-DF2": {"lattice_longer_by_percent": 0.3, "distance_from_its_H_to_H_ang": 2.12}, "vdW-DF2": {"lattice_longer_by_percent": 2.7, "distance_from_its_H_to_H_ang": 2.17}}, "orbital_levels_from_the_vacuum_eV": {"about": "An empty level within 1.2 eV of the vacuum is left out.", "r²SCAN+rVV10": {"free_adsorbate": {"highest_filled": -4.97}}}, "runs_below": "They are those on the slab with its adsorbate, and any that ran out of memory. The references' had like inputs, and are left out with their warnings. The first steps were stopped after six on purpose, which the DFT code can call a failure.", "run_times": ["relaxations with a learned potential, and not DFT (130 atoms): 30 s on one shared H100.", "search for poses with the learned potential PET-MAD-S 1.6.0 and D3 (130 atoms): 961 s on 16 vCPUs (Intel Xeon).", "r²SCAN+rVV10 first steps from several poses in the DFT code, 3 runs (130 atoms): 888 to 1,911 s each on 8 vCPUs (AMD EPYC).", "r²SCAN+rVV10 relaxation, 4 runs (130 atoms): 130 to 552 s each on 8 vCPUs (AMD EPYC).", "run in the DFT code that needed more memory, 2 runs: 1,011 to 1,282 s each on 8 vCPUs (AMD EPYC).", "r²SCAN+rVV10 single point (130 atoms): 408 s on 16 vCPUs (AMD EPYC).", "r²SCAN+rVV10 single point, 2 runs (130 atoms): 699 to 1,053 s each on 8 vCPUs (AMD EPYC).", "rev-vdW-DF2 relaxation (130 atoms): 603 s on 8 vCPUs (AMD EPYC).", "rev-vdW-DF2 single point (130 atoms): 222 s on 8 vCPUs (Intel Xeon).", "vdW-DF2 relaxation (130 atoms): 1,472 s on 8 vCPUs (AMD EPYC).", "vdW-DF2 single point (130 atoms): 323 s on 8 vCPUs (AMD EPYC)."]}